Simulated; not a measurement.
{"formula": "Ba2CaAl2As4", "space_group": "C2/m", "property": "large polarons", "method": {"name": "r²SCAN+rVV10, by Fröhlich's model and Feynman's solution of it, from the band masses, the Born charges and the vibrations at Γ, with the response to a field in r²SCAN", "program": "dft", "known_error": "In our tests on six simple semiconductors and halides, the electrons' coupling lay within 20% of the value that follows from measurements in five (listed by Devreese, arXiv:cond-mat/0004497) and was half of it in CuCl (whose measured phonon we took from memory), and holes, edges of d or f bands and compounds of Pb, Bi or Po weren't tested."}, "notes": ["Spin–orbit coupling is left out. Where an edge is made of the levels of As, other than s levels, it can change that carrier's mass severalfold, and the other values change with the mass.", "Masses are in electron masses, at the polar phonons' energy from each band edge, and α is the Fröhlich coupling. The model leaves out short-range forces, which can trap a carrier whatever its α.", "Here k is in the reciprocal vectors of the cell that is given."], "caution": "Some of these results are doubtful; see the notes after them.", "structure": {"cell": {"a": 15.914, "b": 4.129, "c": 7.767, "beta": 109.65}, "sites": [["Ba", "4i", 0.1235, 0, 0.5445], ["Ca", "2a", 0, 0, 0], ["Al", "4i", 0.3296, 0, 0.0231], ["As", "4i", 0.2106, 0, 0.181], ["As", "4i", 0.475, 0, 0.2502]], "relaxed_in": "r²SCAN+rVV10", "starting_structure": "a calculated one from the Alexandria database"}, "values": {"electron_frohlich_coupling": 0.783, "electron_polaron_binding_meV": 19, "electron_polaron_mass_m_e": 0.36, "hole_frohlich_coupling": 1.18, "hole_polaron_binding_meV": 29, "hole_polaron_mass_m_e": 0.96, "mean_longitudinal_polar_phonon_meV": 24}, "ground_state": {"method": "r²SCAN+rVV10", "program": "dft", "energy_above_hull_meV_per_atom": 5, "magnetic_order": "none"}, "notes_on_the_results": {"notes": ["ε∞ is 8.96 and ε₀ is 16.7, and 1/ε∞ − 1/ε₀, as a mean over directions, is 0.0518. The longitudinal polar modes that screen most lie between 13 and 38 meV.", "Electrons, at the zone-boundary point k = (1, 0, 0): the conductivity mass is 0.31, and α uses ⟨√m⟩² = 0.38. Summed over the polar modes, α is 0.78, and with a mean phonon of 24 meV the length √(ħ/2mω) is 20.4 Å. The polaron is bound by 19.0 meV, and its mass is 0.36. With the band's anisotropy, the coupling is taken to add to the polaron's mass as α = 0.99 would in a round band. By direction and band, the masses run from about 0.14 to 1.1 or more, so one mass stands for them only roughly.", "Holes, at a point near k = (1, 0.11, −0.01): the conductivity mass is 0.74, and α uses ⟨√m⟩² = 0.88. Summed over the polar modes, α is 1.18, and with a mean phonon of 24 meV the length √(ħ/2mω) is 13.3 Å. The polaron is bound by 29.2 meV, and its mass is 0.96. With the band's anisotropy, the coupling is taken to add to the polaron's mass as α = 1.45 would in a round band. By direction and band, the masses run from about 0.36 to 2.2 or more, so one mass stands for them only roughly. Another valley at the zone-boundary point k = (1, 0, −0.5), 0.08 eV further from the gap, is left out.", "With so narrow a calculated gap, ε∞ and a light band's mass can be far off, and the polarons' values with them.", "The remaining notes are on the crystal's structure and ground state.", "At its size, the gap in r²SCAN+rVV10 is typically 20 to 40% too narrow, by our tests, and can be under half the real one."]}, "run_times": {"this_property": ["r²SCAN+rVV10 finite-difference Γ-point phonons with their ground state (9 atoms, 160 k-points): 1.9 min on 16 vCPUs (AMD EPYC).", "r²SCAN DFPT permittivity and Born charges with their ground state (9 atoms, 160 k-points, further k-points of its own for the field's response): 68 s on 16 vCPUs (AMD EPYC).", "r²SCAN+rVV10 single point with band energies, 2 runs (9 atoms, 96 k-points): 11 s (bands at 105 k-points) and 19 s (bands at 393 k-points) on 16 vCPUs (AMD EPYC).", "r²SCAN+rVV10 single point with band energies, 4 runs (9 atoms, 96 k-points): from 11 s (bands at 1 k-point) to 14 s (bands at 16 k-points) on 4 vCPUs (AMD EPYC), summing to 52 s.", "Together these used 60 vCPU-minutes."]}}